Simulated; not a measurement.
{"formula": "BiBO3", "space_group": "P2_1/c", "property": "point defect", "of": {"defect": "interstitial Bi"}, "method": {"name": "r²SCAN supercell at one k-point, searched from several starting structures in PBEsol, corrected for its size, and set against HSE06's band edges", "program": "VASP 6.6.1, with our DFT code for the band edges and the permittivity, and pydefect 0.10.1 for the correction"}, "notes": ["Charges from +3 to −3 were calculated, in a supercell of 80 atoms whose images lie 10.1 Å apart. There, at one mean-value k-point, away from Γ, VASP relaxed 23 defect structures with PBEsol, and then, with r²SCAN, the best at each charge that the defect held. A relaxation stops, often at its first step in the second functional, once it is predicted to gain under 4 meV more in the first or 8 meV in the second, and that gain is counted. One that runs out of steps may have up to 50 meV left. The size correction (after Kumagai and Oba) uses a static permittivity of 12 to 24 by axis.", "The band edges are HSE06's, by our DFT code, 4.4 eV apart. Aligned by the mean electrostatic potential, HSE06's valence-band top lies 0.51 eV below r²SCAN's, and its conduction-band bottom 0.25 eV above r²SCAN's, whose gap is 3.67 eV with the supercell's settings. These values leave out spin–orbit coupling, which narrows the ground state's gap by 0.46 eV. Unless it is said below, a deep level stays put while those edges move, so its depth changes by that edge's shift.", "The remaining notes are on the crystal's structure and ground state.", "With spin–orbit coupling a gap in r²SCAN is usually too narrow, so it needn't be nearer the real one than the gap without."], "caution": "Some of these results are doubtful; see the notes after them.", "structure": {"cell": {"a": 6.616, "b": 5.052, "c": 8.321, "beta": 109.25}, "sites": [["Bi", "4e", 0.2414, 0.2395, 0.1237], ["B", "4e", 0.2895, 0.7472, 0.8878], ["O", "4e", 0.1651, 0.6229, 0.4663], ["O", "4e", 0.2614, 0.0223, 0.363], ["O", "4e", 0.4296, 0.615, 0.3281]], "relaxed_in": "r²SCAN", "starting_structure": "a measured one from the Crystallography Open Database"}, "values": {"stable_charges": null, "transition_levels": null, "formation_energy_with_fermi_level_at_valence_band_top_eV": null, "formation_energy_with_fermi_level_in_mid_gap_eV": null}, "ground_state": {"method": "r²SCAN", "program": "our DFT code", "energy_above_hull_meV_per_atom": 0, "magnetic_order": "none"}, "notes_on_the_results": {"notes": ["The defect's levels aren't settled, since at a charge of −1 the whole cell rearranged. Started from the same rearrangement, the perfect supercell gains nothing that matters in PBEsol, so the rearrangement is the defect's own, and reaches too far for this cell.", "The study goes on without counting those runs of the defect, so none of the numbers below is settled. As the Fermi level rises through the gap, the defect's charge goes from +3 to +1, then −1, then −3. (+3/+1) lies 1.27 eV above the valence-band top and 3.16 eV below the conduction-band bottom. It takes more than one electron at once (negative U), and there the charge +2 lies 0.47 eV higher. (+1/−1) lies 2.94 eV above the valence-band top and 1.49 eV below the conduction-band bottom. It takes more than one electron at once, but there the charge 0 lies 0.02 eV higher, so near that a negative U isn't shown. (−1/−3) lies 2.97 eV above the valence-band top and 1.46 eV below the conduction-band bottom. It takes more than one electron at once (negative U), and there the charge −2 lies 0.20 eV higher.", "At a charge of +3, it has 4 O at 2.05 to 2.40 Å, and one B atom has moved 2.1 Å away from it. At a charge of +1, it has 4 O at 2.28 to 2.51 Å, and one Bi atom has moved 1.4 Å away from it. At a charge of −1, it has 3 O at 2.34 to 2.62 Å and 1 B at 2.65 Å, and one O atom has moved 2.1 Å off its site. At a charge of −3, it has 2 B at 2.83 to 3.14 Å, 8 O at 2.86 to 3.37 Å and 4 Bi at 2.89 to 3.17 Å, and 2 O atoms have moved 1.5 to 1.9 Å off their sites.", "Formation energy, not settled: 3.53 eV with the Fermi level in mid-gap (−1.22 eV at the valence-band top and −0.14 eV at the conduction-band bottom), under the conditions of growth that favour the defect most, with a chemical potential, counted from the element at 0 K, of 0.00 eV for Bi, in equilibrium with elemental Bi. Under the conditions that favour it least, it costs 1.66 eV more. Where the energy is below zero, the defect would form until it had moved the Fermi level.", "At a charge of +3 the defect can capture an electron from the conduction-band bottom, which frees 2.69 eV. Its luminescence isn't settled, since its levels aren't, so these numbers are only for information. The atoms then rearrange, by 47.9 amu^½ Å in mass-weighted distance, and give 1.62 eV to phonons, so the emission peaks at 1.07 eV. Of that relaxation, 0.11 eV is the correction for the cell's size, mostly for the ions' polarisation beyond it. The motion and its forces are only those within the cell. An atom moves by 1.5 Å or more, so that distance is too long if a like site lies nearer. By the forces that set off that motion, the phonons' mean energy is 29 meV, and so the Huang–Rhys factor is 55. That makes the band 0.51 eV wide at half its height in the cold, and 0.72 eV at 300 K. The two states' parabolas cross 0.18 eV up, which is the classical barrier to capture without light. Any error in HSE06's gap passes into these energies. This capture is at the level (+3/+2), 1.74 eV above the valence-band top and 2.69 eV below the conduction-band bottom. That isn't among the levels above, since the state at a charge of +2 misses being stable by 0.47 eV where it comes nearest. In that state, with one unpaired electron and 57% of the atoms' spin on two Bi, it has 4 O at 2.20 to 2.39 Å, and one Bi atom has moved 1.3 Å away from it.", "At a charge of +1, −1 and −3 at least one starting structure didn't settle, or rearranged the whole cell, and is left out. The search stops at a charge of +3, though the defect has more electrons to lose. So a level may be missing, and the formation energy too high where the Fermi level is low.", "These further numbers aren't settled. Another state at a charge of −1 isn't counted, since the whole cell rearranged. If it is counted, then by r²SCAN's own states, at +3, +2, +1, 0, −1, −2 and −3, (+1/−1) lies 1.61 eV below the conduction-band bottom, and (−1/−3) lies 1.34 eV below the conduction-band bottom.", "Each charge's spin was chosen at a k-point that splits degenerate levels, and in PBEsol unless another came close there, so a higher one may be the true one. Only its likeliest places were calculated, so a lower one may have been missed. At a charge of +3 it has pushed one B so far that it may have taken that atom's site, and left that atom as the interstitial. The two may then cost less apart. Only the nearest neighbours are listed, so longer bonds may be left out.", "The remaining notes are on the crystal's structure and ground state.", "Without spin–orbit coupling, a wide gap in r²SCAN of an oxide of Bi is typically within about 10% of the measured edge of absorption."], "on_the_method": {"known_error": "This sort of defect wasn't checked systematically, but donors' levels deeper than 0.1 eV were 0.4 eV from measured ones on average, and anion vacancies' 0.6 eV; formation energies were 0.5 eV off for Schottky and Frenkel pairs, nearly all in halides, and a like calculation of neutral oxygen vacancies was 0.8 eV off."}}, "run_times": {"this_property": ["Our DFT code, r²SCAN single point, 2 runs (20 atoms): 7 s (36 k-points) and 19 s (150 k-points) on 4 vCPUs.", "Our DFT code, HSE06 single point with band energies (20 atoms, 24 k-points, bands at 3 k-points): 1.8 min on 16 vCPUs (Intel Xeon).", "Our DFT code, r²SCAN single point with band energies (20 atoms, 72 k-points, bands at 4 k-points): 21 s on 4 vCPUs (AMD EPYC).", "Our DFT code, r²SCAN DFPT Γ-point phonons, permittivity and Born charges with their ground state (20 atoms, 36 k-points, further k-points of its own for the field's response): 41 s on 16 vCPUs (AMD EPYC).", "pydefect, finite-size charge corrections, 38 runs: 1 to 3 s each on 4 vCPUs, summing to 67 s.", "Its runs, timed or not, include those on the perfect crystal, and any on an element, but not those behind its hull of competing phases."]}}